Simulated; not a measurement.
{"formula": "Mn6O7F5", "space_group": "C2", "property": "magnetic ordering temperature, exchange couplings and magnons", "method": {"name": "r²SCAN+U (U = 1.7 eV on Mn) fit to collinear orders' energies, with a classical Monte Carlo", "program": "The DFT code and UppASD 6.0.2", "known_error": "On oxides and fluorides with a U it was mostly too low, and came within a quarter of the measured ordering temperature for 7 of 9 in our first test but only 1 of 11 in a second, where it gave 0.1 to 2 times the measured one, and it was far too high for a ferromagnetic iodide."}, "notes": ["The couplings are from the energies of collinear orders, with the relaxed crystal held. 23 runs were made, in cells of up to 36 atoms. The k-meshes have 24 to 48 points.", "The magnons are from linear spin-wave theory without anisotropy.", "The Curie–Weiss temperature is much rougher than an ordering temperature, and can have the wrong sign where couplings compete.", "A coupling's neighbours are the number of such pairs that an atom of its first site has, on average.", "With a U the couplings and magnons may still be too strong. Classical spins order too low, which can hide that in the temperature.", "An element's sites are numbered as they come in the structure.", "The remaining notes are on the crystal's structure and ground state.", "In our tests on oxides, the gap in r²SCAN with a U missed measured ones by 0.5 eV on average, and was about as often too wide as too narrow.", "r²SCAN+U can choose the wrong magnetic order, or give one to a crystal that really has none."], "caution": "Some of these results are doubtful; see the notes after them.", "values": {"neel_temperature_K": 147, "mean_field_temperature_K": 234, "curie_weiss_temperature_K": 61, "model_keeps_the_order": true, "magnon_bandwidth_meV": 68, "fastest_magnon_speed_km_per_s": 3.7, "slowest_magnon_speed_km_per_s": 2.7, "mean_spins_with_what_they_induce_μB": {"Mn1": 4.0, "Mn2": 3.0, "Mn3": 4.0, "Mn4": 4.0}, "chief_couplings": [{"pair": "Mn2–Mn4", "distance_Å": 2.91, "neighbours": 2, "spins": "opposed", "J_meV": -14.9}, {"pair": "Mn1–Mn3", "distance_Å": 2.97, "neighbours": 2, "spins": "parallel", "J_meV": 16.5}, {"pair": "Mn3–Mn3", "distance_Å": 3.03, "neighbours": 1, "spins": "parallel", "J_meV": -6.7}, {"pair": "Mn1–Mn4", "distance_Å": 3.35, "neighbours": 2, "spins": "parallel", "J_meV": 3.3}, {"pair": "Mn3–Mn4", "distance_Å": 3.44, "neighbours": 1, "spins": "parallel", "J_meV": 8.3}, {"pair": "Mn3–Mn4", "distance_Å": 3.44, "neighbours": 1, "spins": "parallel", "J_meV": 6.9}, {"pair": "Mn3–Mn4", "distance_Å": 3.94, "neighbours": 1, "spins": "opposed", "J_meV": 3.2}, {"pair": "Mn3–Mn4", "distance_Å": 3.96, "neighbours": 1, "spins": "opposed", "J_meV": -2.5}, {"pair": "Mn2–Mn3", "distance_Å": 3.47, "neighbours": 2, "spins": "opposed", "J_meV": -9.2}, {"pair": "Mn2–Mn3", "distance_Å": 3.5, "neighbours": 2, "spins": "opposed", "J_meV": -8.0}, {"pair": "Mn2–Mn3", "distance_Å": 3.81, "neighbours": 2, "spins": "parallel", "J_meV": 11.2}, {"pair": "Mn1–Mn2", "distance_Å": 3.73, "neighbours": 2, "spins": "parallel", "J_meV": 6.9}]}, "structure": {"cell": {"a": 9.184, "b": 6.28, "c": 7.443, "beta": 115.84}, "sites": [["Mn", "2a", 0, 0, 0], ["Mn", "2b", 0, 0.034, 0.5], ["Mn", "4c", 0.1667, 0.5311, 0.6743], ["Mn", "4c", 0.186, 0.5299, 0.1554], ["O", "2a", 0, 0.7037, 0], ["O", "4c", 0.158, 0.2265, 0.6631], ["O", "4c", 0.1579, 0.8387, 0.6678], ["O", "4c", 0.2195, 0.0199, 0.0537], ["F", "2a", 0, 0.3182, 0], ["F", "4c", 0.0788, 0.5306, 0.3851], ["F", "4c", 0.0931, 0.0338, 0.3193]], "relaxed_in": "r²SCAN+U (U = 1.7 eV on Mn)", "starting_structure": "a calculated one from the Materials Project"}, "ground_state": {"method": "r²SCAN+U", "program": "dft", "energy_above_hull_meV_per_atom": 45, "magnetic_order": "antiferromagnetic"}, "notes_on_the_results": {"notes": ["They are fitted to E = −Σ J e·e over pairs of unit vectors, so a positive J favours parallel spins. There are 16 couplings, out to 4.0 Å, which take in those of longer bonds. Of the couplings, 4 are too small to tell from none, and taken as none. The fit misses the energies by 0.88 meV per spin, where those energies span 40 meV per spin. So large a misfit could hide weak couplings that matter, so the results are rough.", "All of one atom's couplings add up to: Mn1 +53.4, Mn2 +101, Mn3 +52.7, Mn4 +32.7 meV. In such a sum each counts as positive where it favours this order. In the model, parallel spins lie 21 meV per spin above this order, with the structure held.", "In the model this order is stable against every small turn, so no spiral, canting or other order lies lower.", "With the same couplings, quantum spins that all had one S would have mean-field and Curie–Weiss temperatures (S + 1)/S times as large as these classical ones. But the model's moments differ in size, and if the real spins do too, no such factor holds.", "The remaining notes are on the crystal's structure and ground state.", "Another structure of this formula, one from the Materials Project in space group Cm, lies 18 meV per atom below the crystal."]}, "run_times": {"this_property": ["r²SCAN+U single point, 16 runs (spin-polarised): from 11 s to 60 s (both of those: 36 atoms, 24 k-points) on 16 vCPUs, summing to 6.8 min.", "r²SCAN+U single point, 7 runs (18 atoms, 48 k-points, spin-polarised): 23 to 34 s each on 4 vCPUs (Intel Xeon), summing to 3.4 min.", "UppASD, classical Heisenberg Monte Carlo temperature scan with the model's ground state and spin waves (12 spins and 46 couplings per cell, supercells of some thousands of spins): 26 s on 16 vCPUs (AMD EPYC).", "Together these used 2.1 vCPU-hours."]}}